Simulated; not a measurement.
{"formula": "C18H14N4O2S", "space_group": "P-1", "property": "electric field gradients and quadrupole couplings", "method": {"name": "r²SCAN+rVV10", "program": "dft", "known_error": "In our tests on 74 crystals, 83 quadrupole couplings of various elements lay typically 10% from the measured ones, and within 25% four times in five, though small ones can be far off."}, "notes": ["The gradients are for atoms at rest. Vzz is the tensor's principal value of largest size. A coupling is the size of eQVzz/h, for the isotope's tabulated quadrupole moment Q (Stone, IAEA, INDC(NDS)-0833, 2021). A site's number counts its element's sites in the structure's order.", "Our tests had no ²H, and no ¹⁴N in a molecule. Where water or a CH₃, NH₃ or NH₄ group turns, a measured coupling is an average, and can be far smaller."], "caution": "Some of these results are doubtful; see the notes after them.", "values": {"sites": {"C1": {"Vzz_1e21_V_per_m2": -2.23, "asymmetry": 0.83}, "C2": {"Vzz_1e21_V_per_m2": 2.48, "asymmetry": 0.97}, "C3": {"Vzz_1e21_V_per_m2": 2.45, "asymmetry": 0.19}, "C4": {"Vzz_1e21_V_per_m2": 2.8, "asymmetry": 0.29}, "C5": {"Vzz_1e21_V_per_m2": 2.46, "asymmetry": 0.36}, "C6": {"Vzz_1e21_V_per_m2": 2.59, "asymmetry": 0.17}, "C7": {"Vzz_1e21_V_per_m2": -1.82, "asymmetry": 0.32}, "C8": {"Vzz_1e21_V_per_m2": 2.29, "asymmetry": 0.52}, "C9": {"Vzz_1e21_V_per_m2": -2.68, "asymmetry": 0.24}, "C10": {"Vzz_1e21_V_per_m2": 0.88, "asymmetry": 0.97}, "C11": {"Vzz_1e21_V_per_m2": 3.62, "asymmetry": 0.36}, "C12": {"Vzz_1e21_V_per_m2": 2.34, "asymmetry": 0.03}, "C13": {"Vzz_1e21_V_per_m2": 3.17, "asymmetry": 0.36}, "C14": {"Vzz_1e21_V_per_m2": 3.5, "asymmetry": 0.03}, "C15": {"Vzz_1e21_V_per_m2": 3.89, "asymmetry": 0.57}, "C16": {"Vzz_1e21_V_per_m2": 3.79, "asymmetry": 0.45}, "C17": {"Vzz_1e21_V_per_m2": 3.05, "asymmetry": 0.07}, "C18": {"Vzz_1e21_V_per_m2": 1.79, "asymmetry": 0.58}, "H1": {"Vzz_1e21_V_per_m2": 2.95, "asymmetry": 0.07, "isotope": "2H", "quadrupole_coupling_size_MHz": 0.204, "highest_NQR_line_MHz": 0.157}, "H2": {"Vzz_1e21_V_per_m2": 2.88, "asymmetry": 0.07, "isotope": "2H", "quadrupole_coupling_size_MHz": 0.199, "highest_NQR_line_MHz": 0.153}, "H3": {"Vzz_1e21_V_per_m2": 2.82, "asymmetry": 0.07, "isotope": "2H", "quadrupole_coupling_size_MHz": 0.195, "highest_NQR_line_MHz": 0.15}, "H4": {"Vzz_1e21_V_per_m2": 2.86, "asymmetry": 0.06, "isotope": "2H", "quadrupole_coupling_size_MHz": 0.198, "highest_NQR_line_MHz": 0.151}, "H5": {"Vzz_1e21_V_per_m2": 2.76, "asymmetry": 0.06, "isotope": "2H", "quadrupole_coupling_size_MHz": 0.191, "highest_NQR_line_MHz": 0.146}, "H6": {"Vzz_1e21_V_per_m2": 2.75, "asymmetry": 0.02, "isotope": "2H", "quadrupole_coupling_size_MHz": 0.19, "highest_NQR_line_MHz": 0.144}, "H7": {"Vzz_1e21_V_per_m2": 2.87, "asymmetry": 0.06, "isotope": "2H", "quadrupole_coupling_size_MHz": 0.198, "highest_NQR_line_MHz": 0.151}, "H8": {"Vzz_1e21_V_per_m2": 2.74, "asymmetry": 0.04, "isotope": "2H", "quadrupole_coupling_size_MHz": 0.19, "highest_NQR_line_MHz": 0.144}, "H9": {"Vzz_1e21_V_per_m2": 2.81, "asymmetry": 0.05, "isotope": "2H", "quadrupole_coupling_size_MHz": 0.194, "highest_NQR_line_MHz": 0.148}, "H10": {"Vzz_1e21_V_per_m2": 2.87, "asymmetry": 0.05, "isotope": "2H", "quadrupole_coupling_size_MHz": 0.198, "highest_NQR_line_MHz": 0.151}, "H11": {"Vzz_1e21_V_per_m2": 2.69, "asymmetry": 0.06, "isotope": "2H", "quadrupole_coupling_size_MHz": 0.186, "highest_NQR_line_MHz": 0.142}, "H12": {"Vzz_1e21_V_per_m2": 2.68, "asymmetry": 0.01, "isotope": "2H", "quadrupole_coupling_size_MHz": 0.185, "highest_NQR_line_MHz": 0.139}, "H13": {"Vzz_1e21_V_per_m2": 2.85, "asymmetry": 0.06, "isotope": "2H", "quadrupole_coupling_size_MHz": 0.197, "highest_NQR_line_MHz": 0.15}, "H14": {"Vzz_1e21_V_per_m2": 2.79, "asymmetry": 0.04, "isotope": "2H", "quadrupole_coupling_size_MHz": 0.193, "highest_NQR_line_MHz": 0.147}, "O1": {"Vzz_1e21_V_per_m2": -21.6, "asymmetry": 0.77, "isotope": "17O", "quadrupole_coupling_size_MHz": 13.4, "highest_NQR_line_MHz": 3.67}, "O2": {"Vzz_1e21_V_per_m2": -21.8, "asymmetry": 0.69, "isotope": "17O", "quadrupole_coupling_size_MHz": 13.5, "highest_NQR_line_MHz": 3.76}, "N1": {"Vzz_1e21_V_per_m2": -2.19, "asymmetry": 0.53, "Vzz_axis": "at 62° to its shortest bond (to O)", "isotope": "14N", "quadrupole_coupling_size_MHz": 1.08, "highest_NQR_line_MHz": 0.956}, "N2": {"Vzz_1e21_V_per_m2": -9.06, "asymmetry": 0.08, "Vzz_axis": "at 85° to its shortest bond (to C)", "isotope": "14N", "quadrupole_coupling_size_MHz": 4.48, "highest_NQR_line_MHz": 3.44}, "N3": {"Vzz_1e21_V_per_m2": -8.46, "asymmetry": 0.1, "Vzz_axis": "at 56° to its shortest bond (to C)", "isotope": "14N", "quadrupole_coupling_size_MHz": 4.18, "highest_NQR_line_MHz": 3.24}, "N4": {"Vzz_1e21_V_per_m2": -8.94, "asymmetry": 0.06, "Vzz_axis": "at 55° to its shortest bond (to C)", "isotope": "14N", "quadrupole_coupling_size_MHz": 4.42, "highest_NQR_line_MHz": 3.38}, "S": {"Vzz_1e21_V_per_m2": -23.3, "asymmetry": 0.85, "isotope": "33S", "quadrupole_coupling_size_MHz": 39.1, "highest_NQR_line_MHz": 21.8}}}, "structure": {"cell": {"a": 7.634, "b": 7.972, "c": 13.291, "alpha": 90.74, "beta": 103.67, "gamma": 100.22}, "sites": [["C", "2i", 0.042, 0.1656, 0.3825], ["C", "2i", 0.1142, 0.2541, 0.4799], ["C", "2i", 0.1187, 0.6611, 0.9209], ["C", "2i", 0.1397, 0.7024, 0.8231], ["C", "2i", 0.1701, 0.1362, 0.3273], ["C", "2i", 0.1629, 0.7877, 1.0012], ["C", "2i", 0.2038, 0.8708, 0.8012], ["C", "2i", 0.2345, 0.9524, 0.9822], ["C", "2i", 0.2618, 0.9942, 0.8839], ["C", "2i", 0.2888, 0.1095, 0.0541], ["C", "2i", 0.3309, 0.2548, 0.9836], ["C", "2i", 0.3016, 0.6046, 0.272], ["C", "2i", 0.3019, 0.3116, 0.5194], ["C", "2i", 0.3566, 0.1889, 0.3672], ["C", "2i", 0.3693, 0.7791, 0.2846], ["C", "2i", 0.369, 0.5143, 0.2044], ["C", "2i", 0.424, 0.2774, 0.4638], ["C", "2i", 0.456, 0.2426, 0.8295], ["H", "2i", 0.0654, 0.5302, 0.934], ["H", "2i", 0.12, 0.0672, 0.2523], ["H", "2i", 0.1025, 0.6043, 0.7607], ["H", "2i", 0.1425, 0.7577, 0.0775], ["H", "2i", 0.2235, 0.3316, 0.9675], ["H", "2i", 0.1774, 0.1273, 0.0894], ["H", "2i", 0.2042, 0.5443, 0.3139], ["H", "2i", 0.3263, 0.8583, 0.3377], ["H", "2i", 0.3243, 0.3772, 0.1903], ["H", "2i", 0.3474, 0.38, 0.5946], ["H", "2i", 0.4604, 0.3411, 0.0152], ["H", "2i", 0.4082, 0.1005, 0.1168], ["H", "2i", 0.4297, 0.6837, 0.5048], ["H", "2i", 0.4515, 0.1587, 0.3235], ["O", "2i", 0.0488, 0.4132, 0.6073], ["O", "2i", 0.1554, 0.8046, 0.4694], ["N", "2i", -0.0046, 0.2901, 0.5435], ["N", "2i", 0.3378, 0.1674, 0.8861], ["N", "2i", 0.4883, 0.8576, 0.2338], ["N", "2i", 0.509, 0.4126, 0.846], ["S", "2i", 0.1946, 0.9133, 0.6692]], "relaxed_in": "r²SCAN+rVV10", "starting_structure": "a measured one from the Crystallography Open Database"}, "ground_state": {"method": "r²SCAN+rVV10", "program": "dft", "energy_above_hull_meV_per_atom": 318, "magnetic_order": "none"}, "notes_on_the_results": {"notes": ["By Löwdin's projections, N2's p orbital along the axis of Vzz holds 1.58 electrons, and the two across it 1.17 each on average; N3's p orbital along the axis of Vzz holds 1.60 electrons, and the two across it 1.18 each on average; N4's p orbital along the axis of Vzz holds 1.61 electrons, and the two across it 1.16 each on average. These counts move charge from anions to cations, so they compare only between sites with like neighbours, and to about 0.03 electron. In our tests such counts followed large changes of a gradient, but not always those of about 10%.", "Where the asymmetry is near 1, Vzz's sign and axis say little.", "The remaining notes are on the crystal's structure and ground state.", "In our tests on crystals of molecules, so narrow a gap in r²SCAN+rVV10 was typically 25 to 40% narrower than HSE06's, which may itself be too narrow."]}, "run_times": {"this_property": ["r²SCAN+rVV10 single point with electric field gradients (78 atoms, 60 k-points): 29 s on 16 vCPUs (AMD EPYC).", "r²SCAN+rVV10 single point (78 atoms, 60 k-points): 80 s on 16 vCPUs (Intel Xeon).", "Together these used 29 vCPU-minutes."]}}